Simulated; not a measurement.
{"formula": "La2NiCoO6", "space_group": "P2_1/c", "property": "band gap", "method": {"name": "HSE06, without phonons or spin–orbit coupling", "program": "dft", "known_error": "In our tests on 44 magnetic insulators of 3d metals, HSE06 missed the measured gap, mostly an edge of absorption, by 0.7 eV on average, and was usually too wide."}, "notes": ["The least direct gap is taken within one spin.", "HSE06 can hold up moments and open a false gap in a compound that is really a metal, as many with one d electron or a mixed valence are.", "Coordinates of k are in the reciprocal axes of the conventional cell.", "The remaining notes are on the crystal's structure and ground state.", "r²SCAN+U can choose the wrong magnetic order, or give one to a crystal that really has none."], "structure": {"cell": {"a": 5.493, "b": 5.43, "c": 9.44, "beta": 125.4}, "sites": [["La", "4e", 0.254, 0.0171, 0.7501], ["Ni", "2a", 0, 0, 0], ["Co", "2d", 0.5, 0, 0.5], ["O", "4e", 0.1931, 0.0059, 0.2571], ["O", "4e", 0.2731, 0.7242, 0.0348], ["O", "4e", 0.3124, 0.235, 0.0339]], "relaxed_in": "r²SCAN+U (U = 2.4 eV on Ni and 2.3 eV on Co)", "starting_structure": "a calculated one from the Alexandria database"}, "values": {"band_gap_eV": 1.23, "gap_type": "indirect", "valence_top_at": "zone-boundary point k = (0.5, 0, 0)", "conduction_bottom_at": "Γ", "least_direct_gap_eV": 1.92, "least_direct_gap_at": "zone-boundary point k = (0.5, 0, 0)", "sizes_of_the_largest_moments_within_atomic_spheres_μB": {"Ni": 1.59, "Co": 1.34}}, "ground_state": {"method": "r²SCAN+U", "program": "dft", "energy_above_hull_meV_per_atom": 0, "band_gap_eV": 0.51, "magnetic_order": "ferromagnetic"}, "notes_on_the_results": {"notes": ["Both edges belong to the majority spin."]}, "run_times": {"this_property": ["HSE06 single point with band energies (20 atoms, 32 k-points, bands at 5 k-points, spin-polarised): 2.1 min on 16 vCPUs (AMD EPYC)."]}}